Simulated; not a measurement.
{"formula": "Cu3(SeO3)2F2", "space_group": "C2/m", "property": "band gap and magnetic moments under pressure", "method": {"name": "r²SCAN+rVV10, from cells of slightly less and more volume with the shape and atoms relaxed, at 0 K", "program": "dft", "known_error": "In our tests of r²SCAN on nine mostly stiff crystals without moments, the gap's dE/d ln V was on average 1.0 eV from the measured one and its dE/dP 7 meV per GPa, though a soft crystal's error per GPa can be many times that, and those tests say nothing of a magnet's slopes."}, "notes": ["Its molecules, chains or layers are only weakly bound to one another, so the modulus, and any slope per GPa, is rough.", "The remaining notes are on the crystal's structure and ground state.", "r²SCAN binds monovalent Cu in oxides too weakly against divalent Cu and the metal, by about 0.1 eV for each Cu atom in our test against measurement. So it makes Cu₂O unstable against CuO and Cu, though the real one is stable.", "Without a U, the gap in r²SCAN+rVV10 of a compound with moments on an open d shell can be several times too narrow.", "r²SCAN+rVV10 can choose the wrong magnetic order, or give one to a crystal that really has none."], "caution": "Some of these results are doubtful; see the notes after them.", "structure": {"cell": {"a": 8.665, "b": 6.171, "c": 6.677, "beta": 109.04}, "sites": [["Cu", "2a", 0, 0, 0], ["Cu", "4i", 0.4583, 0, 0.2387], ["Se", "4i", 0.1587, 0, 0.6939], ["O", "4i", 0.3513, 0, 0.8562], ["O", "8j", 0.0674, 0.1916, 0.8134], ["F", "4i", 0.3151, 0, 0.393]], "relaxed_in": "r²SCAN+rVV10", "starting_structure": "a calculated one, made by putting other elements into a structure from the Materials Project or the Crystallography Open Database and relaxing it with the learned potential PET-OMat"}, "values": {"gap_slope_with_pressure_meV_per_GPa": null, "gap_slope_with_log_volume_eV": null, "least_direct_gap_slope_with_log_volume_eV": null, "log_moment_slope_with_log_volume": 0.01, "hydrostatic_bulk_modulus_GPa": 50.5}, "ground_state": {"method": "r²SCAN+rVV10", "program": "dft", "energy_above_hull_meV_per_atom": 61, "band_gap_eV": 1.42, "magnetic_order": "antiferromagnetic"}, "notes_on_the_results": {"notes": ["With 2% less and more volume (steps of 0.02 in ln V), and the shape and atoms relaxed, in the same magnetic order, the pressure changes by +1.08 and −0.94 GPa, which is a bulk modulus of 50.5 GPa. Each 1% of volume changes a by 0.14%, b by 0.11% and c by 0.59%, and the angles too.", "The r²SCAN+rVV10 gap changes by −15 meV when squeezed and by +24 meV when stretched. Those make no single slope. The squeezed side alone gives a dE/d ln V of 0.76 eV and the stretched side 1.18, and neither counts as a result.", "The least direct gap changes by −13 meV when squeezed and by +24 meV when stretched. Those make no single slope. The squeezed side alone gives a dE/d ln V of 0.67 eV and the stretched side 1.18, and neither counts as a result.", "The integral of the spin density's size, which is 0.21 μB per atom, changes by −0.03% when squeezed and by +0.03% when stretched, so d ln m/d ln V is 0.01.", "In this method a strain lowers the structure's energy, so it is mechanically unstable, and these results are for it with its symmetry kept."]}, "run_times": {"this_property": ["r²SCAN+rVV10 relaxation in a fixed cell, 7 runs (26 atoms, 120 k-points, spin-polarised): from 25 s (1 step) to 81 s (7 steps) on 16 vCPUs (AMD EPYC), summing to 6.2 min.", "r²SCAN+rVV10 single point with band energies, 3 runs (26 atoms, 120 k-points, spin-polarised): from 30 s to 32 s (both of those: bands at 52 k-points) on 16 vCPUs (AMD EPYC), summing to 92 s.", "Together these used 2.1 vCPU-hours."]}}